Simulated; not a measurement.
{"material": "amorphous La₆₄Ti₃₆ oxide", "nominal_atomic_percent": {"La": 23.88, "O": 62.69, "Ti": 13.43}, "how_its_cells_were_made": "The learned potential PET-MAD-S 1.6 cooled 6 melts of about 100 atoms (starting temperature 3500 to 4200 K) at 76 to 250 K/ps, with its pressure corrected to DFT's, to 45% of their starting temperature, and then to 300 K in a few ps. VASP, in r²SCAN+rVV10 without spin, then relaxed each glass's atoms and volume at 0 K. Springs kept the hot anions from pairing. So fast a quench leaves more disorder than a real glass has, and the composition may really crystallise or unmix.", "cell": "Number 2 of 6. One cell's values scatter about the glass's.", "atoms_in_the_cell": {"La": 24, "O": 64, "Ti": 14}, "structure": {"method": "A learned potential's quench, last relaxed in r²SCAN+rVV10 by our DFT code.", "cubic_cell_side_angstrom": 11.514, "positions_angstrom": {"La": [[1.47, 9.06, 3.36], [2.06, 7.35, 11.37], [10.13, 7.53, 1.18], [4.33, 9.3, 9.42], [2.19, 0.04, 6.61], [5.05, 5.27, 10.76], [0.49, 3.44, 11.26], [5.3, 8.43, 5.15], [0.15, 8.66, 6.85], [0.87, 4.76, 3.19], [6.47, 8.16, 1.67], [9.11, 6.14, 5.46], [9.88, 11.3, 1.89], [2.47, 5.17, 8.55], [7.72, 10.01, 10.21], [7.06, 2.11, 0.68], [9.47, 0.11, 7.21], [9.1, 2.34, 4.47], [3.77, 2.48, 1.39], [6.08, 4.45, 3.74], [1.47, 11.38, 10.83], [6.51, 3.6, 7.51], [3.43, 2.99, 5.47], [6.07, 0.22, 3.73]], "O": [[5.53, 3.95, 1.17], [7.83, 4.14, 5.54], [3.58, 7.04, 9.71], [1.88, 4.79, 5.48], [10.81, 6.32, 7.11], [7.22, 9.36, 3.8], [3.49, 4.74, 3.05], [6.95, 3.79, 10.23], [9.47, 8.67, 5.87], [7.11, 7.18, 6.29], [5.66, 9.84, 0.05], [8.51, 0.38, 11.51], [1.87, 9.6, 5.48], [0.1, 11.0, 7.11], [10.16, 10.71, 9.74], [2.03, 7.09, 7.19], [5.35, 0.59, 1.56], [10.24, 9.04, 3.08], [2.43, 2.08, 10.64], [2.29, 4.98, 10.96], [5.1, 1.59, 10.61], [3.28, 7.4, 4.36], [5.05, 4.39, 5.91], [4.87, 8.13, 7.39], [7.97, 0.97, 2.72], [11.51, 9.22, 0.27], [4.14, 3.68, 9.05], [3.03, 9.65, 11.46], [8.45, 8.9, 0.63], [11.36, 1.71, 9.27], [8.84, 5.34, 8.89], [4.74, 1.72, 7.44], [0.51, 7.15, 4.71], [4.99, 2.34, 3.77], [0.6, 10.98, 2.56], [10.15, 4.53, 3.9], [4.38, 6.91, 0.99], [5.52, 6.75, 3.36], [5.86, 5.58, 8.46], [3.17, 0.0, 8.92], [10.93, 1.73, 3.16], [6.35, 10.68, 8.34], [11.16, 1.03, 0.27], [8.03, 3.58, 2.5], [9.85, 8.15, 8.78], [0.1, 4.46, 8.87], [1.86, 6.87, 2.19], [4.52, 9.66, 2.66], [6.58, 8.04, 9.57], [4.87, 10.86, 5.77], [10.34, 2.31, 6.64], [10.88, 5.09, 1.41], [9.47, 3.05, 11.03], [8.55, 6.47, 3.0], [1.77, 2.56, 7.38], [11.27, 6.9, 10.42], [1.08, 9.19, 9.22], [1.51, 2.87, 1.94], [8.57, 1.32, 8.97], [9.33, 11.21, 4.75], [7.18, 1.03, 6.13], [2.04, 1.26, 4.42], [2.74, 0.32, 1.43], [8.4, 5.67, 0.43]], "Ti": [[5.81, 0.27, 7.04], [4.24, 10.61, 1.15], [3.85, 1.84, 9.43], [0.06, 2.82, 7.87], [10.4, 6.27, 8.82], [3.73, 6.47, 2.67], [1.11, 1.18, 2.86], [11.02, 9.01, 9.98], [8.51, 4.53, 10.53], [6.32, 7.2, 7.96], [9.19, 4.91, 2.3], [2.04, 6.58, 5.5], [9.75, 1.14, 10.33], [9.01, 9.5, 4.37]]}}, "density": {"method": "The volume that VASP's r²SCAN+rVV10 gave after the learned potential's quench.", "known_error": "It was 4% from the measured density (root mean square) in 45 oxide glasses and dense films.", "g_per_cm3": 5.47}, "thermal_conductivity": {"method": "Calculated by the harmonic theory of Allen and Feldman, in r²SCAN+rVV10 without spin, by our plane-wave PAW DFT code. That relaxed the cell's atoms again at its volume, to 0.003 eV/Å, and found its force constants by perturbation theory, at 500 eV and Γ. They were interpolated to 4×4×4 wavevectors, with the long-ranged forces of the Born charges. A mode's diffusivity sums its couplings to the others by the heat flux, and we gave that sum's delta function a Gaussian's standard deviation of 0.91 meV, which is four spacings of the lower half of the modes. The modes have Bose–Einstein statistics, and the structure is frozen at every temperature. Anharmonicity, the long free paths of sound waves, any electrons' heat and a film's interfaces are left out.", "known_error": "It usually reads low, and it failed its check on films. For about 55 bulk oxide glasses at room temperature, it gave a median 0.8 of the measured value, and 0.65 to 1.1 for eight in ten. About a quarter of those were measured as diffusivities, which we multiplied by our own heat capacities. For 19 oxide and nitride films the median was 0.8 too, but that range was 0.5 to 1.6, and it predicted the changes between one laboratory's films no better than assuming none. In–Zn and In–Ga–Zn oxides read 0.45 to 0.75, and no oxide of Hf or Zr could be checked. Other temperatures are nearly unchecked, and the cold values can be much lower still, as Si₃N₄'s was at 100 K.", "cautions": ["Some of these results are doubtful; see the notes after them."], "at_300_k_w_per_m_k": 0.743, "along_x_y_and_z_at_300_k_w_per_m_k": [0.716, 0.775, 0.738], "by_temperature_w_per_m_k": {"100 K": 0.406, "150 K": 0.541, "200 K": 0.634, "250 K": 0.698, "300 K": 0.743, "400 K": 0.799, "500 K": 0.829, "600 K": 0.848}, "notes_on_the_results": {"cautions": ["In this cell, some interpolated modes away from Γ are imaginary, and are left out."]}}, "dielectric_response": {"method": "Perturbation theory in r²SCAN+rVV10 by our DFT code, on a shifted 2×2×2 mesh, with the ions' part from the harmonic modes at Γ. One soft mode can dominate that part in a cell.", "known_error": "These weren't themselves checked against measurements. In 356 oxide cells both constants were a median 2% above those of a method in VASP, whose static constant erred by about 25% against measured oxides. That one was 1.6 to 1.8 times too high for five of nine films with much La or Zr, and only 0.4 to 0.6 of the four highest measured constants, those of Nb₂O₅, SrTa₂O₆, LaLuO₃ and a bismuth borate.", "electronic_dielectric_constant": 4.33, "static_dielectric_constant": 23.5, "mean_born_charges_e": {"La": 4.22, "O": -2.48, "Ti": 4.1}}, "notes_on_the_results": {"remarks": ["1 of the 6 melts showed Bragg peaks at first, and ended amorphous only when cooled again, faster."]}, "run_times": ["r²SCAN+rVV10 relaxation, perturbation theory with a field and Allen–Feldman sums in our DFT code (102 atoms): 770 s on 16 vCPUs (AMD EPYC)."]}